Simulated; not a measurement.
{"material": "amorphous Si₅₂C₂₃H₁₈B₇ at 1.902 g/cm³", "nominal_atomic_percent": {"B": 7.0, "C": 23.0, "H": 18.0, "Si": 52.0}, "how_its_cells_were_made": "Learned potentials (NEPs) cooled 6 melts of about 114 atoms (starting temperature 3000 to 3500 K) at 6.5 to 31 K/ps, at the stated density. Of several coolings of each, the amorphous one of lowest energy was annealed by the learned potential PET-MAD. The amorphous ones were 2 from NEP89 and 4 from the NEP fitted to PBEsol. VASP, in r²SCAN+rVV10 without spin, then relaxed each glass's atoms at 0 K. Springs hindered gas molecules from forming while it was hot. The density is an input. So fast a quench leaves far more dangling bonds than a real film has, and the composition may really crystallise or unmix.", "cells": 6, "density": {"method": "It's an input.", "g_per_cm3": 1.9}, "pressure": {"method": "The static pressure at that density, in r²SCAN+rVV10 by our DFT code.", "known_error": "It was within 1.5 GPa of VASP's in 19 films. It depends on the quench, and isn't a prediction of a deposited film's stress.", "gpa": -3.7}, "thermal_conductivity": {"method": "Calculated by the harmonic theory of Allen and Feldman, in r²SCAN+rVV10 without spin, by our plane-wave PAW DFT code. That relaxed each cell's atoms again at its volume, to 0.003 eV/Å, and found its force constants by perturbation theory, at 500 eV and the k-point (¼, ¼, ¼). They were interpolated to 4×4×4 wavevectors. The long-ranged forces of the Born charges are left out in every cell, where the filled and empty levels at that k-point, which may be a defect's, lie within 0.5 eV, and the levels there are smeared by 0.05 eV. A mode's diffusivity sums its couplings to the others by the heat flux, and we gave that sum's delta function a Gaussian's standard deviation of 1.2 to 1.4 meV, which is four spacings of the lower half of the modes. The modes have Bose–Einstein statistics, and the structure is frozen at every temperature. Anharmonicity, the long free paths of sound waves, any electrons' heat and a film's interfaces are left out.", "known_error": "It failed its check, and can read far too low. For 17 films of silicon nitride, silicon and carbon at room temperature, it gave a median 0.7 of the measured value, and 0.4 to 1.0 for eight in ten. It told them apart no better than one constant does. Hydrogenated silicon came out at a third of the measured value, and a bulk diamond-like carbon at under a tenth. Three carbon films read 0.8 to 1.5 at room temperature, and 0.4 to 0.9 at 100 K.", "numerical_tests": "In tests on ten networks' cells, more k-points moved the value at 300 K by 1% or less, and the Born charges' forces by up to 3%. Twice the atoms raised silicon's by 11%. VASP's force constants, with our own sum, agreed within about 1% in one cell.", "cautions": ["Some of these results are doubtful; see the notes after them."], "at_300_k_w_per_m_k": 0.534, "its_standard_error_over_the_cells": 0.008, "by_cell_at_300_k_w_per_m_k": {"1": 0.516, "2": 0.541, "3": 0.57, "4": 0.523, "5": 0.516, "6": 0.536}, "thermal_diffusivity_at_300_k_mm2_per_s": 0.333, "by_temperature_w_per_m_k": {"100 K": 0.287, "150 K": 0.394, "200 K": 0.462, "250 K": 0.505, "300 K": 0.534, "400 K": 0.567, "500 K": 0.585, "600 K": 0.595}, "notes_on_the_results": {"cautions": ["In cells 2, 3, 5 and 6, halving or doubling the Gaussian changes the value at 100 K by 10 to 12%."]}}, "minimum_thermal_conductivity": {"method": "Cahill and Pohl's formula, for comparison, with the speeds of sound from Voigt's averages of VASP's r²SCAN+rVV10 elastic constants. For those a learned potential proposed how the ions follow a strain.", "known_error": "For 17 films, the value at 300 K was a median 0.75 of the measured one, and 0.55 to 1.5 for eight in ten. It told them apart no better than one constant does.", "longitudinal_and_transverse_speeds_km_per_s": [6.99, 4.35], "at_300_k_w_per_m_k": 1.1, "at_high_temperature_w_per_m_k": 1.4}, "thermodynamics": {"method": "Our harmonic sums over the same r²SCAN+rVV10 modes of our DFT code, at constant volume.", "known_error": "They weren't checked against measurements. They leave out anharmonicity, expansion, the glass transition and the configurational entropy.", "heat_capacity_j_per_g_k": {"100 K": 0.279, "150 K": 0.463, "200 K": 0.618, "250 K": 0.743, "300 K": 0.841, "400 K": 0.98, "500 K": 1.07, "600 K": 1.13}, "vibrational_entropy_at_300_k_j_per_k_and_mole_of_atoms": 13.8, "zero_point_energy_mev_per_atom": 111.0}, "vibrations": {"method": "Our sums over the same harmonic r²SCAN+rVV10 modes and Allen–Feldman diffusivities of our DFT code, with the cells pooled. A participation ratio is 1 where all atoms share a mode's energy equally.", "known_error": "They weren't checked against measurements. In four cells of various glasses, VASP's wavenumbers agreed within about 5 cm⁻¹ (root mean square). So small a cell describes the lowest band poorly, and overstates a localised mode's participation ratio.", "columns": ["per cent of the modes", "their mean diffusivity in mm²/s", "per cent of the conductivity at 300 K", "their mean participation ratio at Γ"], "by_wavenumber_per_cm": {"0 to 200": [16.5, 0.629, 48.9, 0.3], "200 to 400": [26.8, 0.359, 39.7, 0.36], "400 to 600": [20.9, 0.132, 9.0, 0.23], "600 to 800": [16.3, 0.058, 2.0, 0.11], "800 to 1000": [8.5, 0.028, 0.3, 0.07], "1000 to 1200": [2.9, 0.006, 0.0, 0.03], "1200 to 1400": [0.8, 0.003, 0.0, 0.04], "1400 to 1600": [1.3, 0.002, 0.0, 0.03], "1600 to 1800": [0.1, 0.0, 0.0, 0.01], "1800 to 2000": [0.1, 0.0, 0.0, 0.01], "2000 to 2200": [2.7, 0.002, 0.0, 0.01], "2200 to 2400": [0.5, 0.0, 0.0, 0.01], "2400 to 2600": [0.7, 0.002, 0.0, 0.01], "2800 to 3000": [0.6, 0.0, 0.0, 0.02], "3000 to 3200": [1.0, 0.001, 0.0, 0.02]}}, "run_times": ["r²SCAN+rVV10 relaxation, perturbation theory and Allen–Feldman sums in our DFT code, 6 runs (112 to 118 atoms): 1,398 to 1,897 s each on 16 vCPUs (AMD EPYC)."]}